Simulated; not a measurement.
{"material": "amorphous Al₀.₇Mg₀.₃O₁.₃₅ on monolayer WSe₂", "family": "amorphous insulators on monolayer channels", "design": {"channel": "WSe2", "host": "Al", "guest": "Mg", "share": 0.3, "nitrogen": 0}, "what": "one cell of amorphous Al₀.₇Mg₀.₃O₁.₃₅", "formula": "Al38Mg16O73", "method": "Quenched from the melt with the learned potential PET-MAD, which also gave the vibrations, and relaxed with its cell in r²SCAN (our DFT code). The gap with vibrations is from one snapshot, so its difference from the gap at rest is noisy. A gap is at Γ. It passes over one filled level for every 20 anions, and up to as many empty ones that are spread over fewer than ten atoms. Our DFT code is version 0.2.0, and VASP is version 6.6.1, in our patched build r10. PET-MAD gives forces in two ways, as the gradient of its energy and by a quicker direct prediction, which needn't agree with it. This cell was quenched with the gradient, and the glasses in the method's own check against measurements with the direct forces. The optical permittivity is from r²SCAN in VASP.", "check_against_measurements": {"summary": "This method failed its check, against 20 barriers for holes by photoemission on MoS₂ and WS₂ of one or more layers. A change of insulator was 1.31 eV off (root mean square), where 0.5 was allowed and predicting no change gives 1.28. The values were 1.0 eV off, and the worst, one each of TiO₂ and ZnO, 2.5 eV. Three changes of channel on silica were 0.95 eV off, against 0.57. Six conduction edges by internal photoemission were from 0.4 eV too low to 1.4 eV too high. These figures are from before hydrogen was tethered to the anions in the melt. The channel's gap, which the barrier for electrons subtracts, is unchecked, as are the density, the permittivity and the bonds.", "properties": {}}, "caveats": ["By our own rule, a cell is partly crystallised if its cations' strongest Bragg peak is over half a perfect crystal's. Glassy ones have 0.15 to 0.4 of it, and some lie between.", "The hybrid's gaps of these glasses can miss those of real films by about 2 eV either way. Silica's is 9.9 eV against a measured 8.9 (Afanas'ev and Stesmans, 2000)."], "quench_ps": 13.8, "partly_crystallised": false, "density_g_cm3": 2.953, "optical_permittivity_zz": 2.707, "gap_ev": {"r2scan": 4.076, "hse06": 5.13, "dielectric_dependent_pbe0": 7.049, "dielectric_dependent_pbe0_with_vibrations": 6.572}, "cations": {"Al": {"anions_around": 4.342, "median_bond_angstrom": 1.789}, "Mg": {"anions_around": 4.375, "median_bond_angstrom": 1.999}}, "largest_force_left_ev_angstrom": 0.017, "structure_from_learned_potential": {"lattice_angstrom": [[11.341, 0.0, 0.0], [0.0, 11.341, 0.0], [0.0, 0.0, 11.341]], "sites_fractional": [["Mg", 0.4179, 0.5527, 0.4684], ["O", 0.9748, 0.1618, 0.563], ["O", 0.3256, 0.9429, 0.4283], ["O", 0.381, 0.2071, 0.9971], ["O", 0.918, 0.7171, 0.1852], ["O", 0.8945, 0.389, 0.5083], ["O", 0.4298, 0.7595, 0.9085], ["Al", 0.5154, 0.6334, 0.8683], ["O", 0.2067, 0.7696, 0.9985], ["Mg", 0.4852, 0.101, 0.7183], ["O", 0.5251, 0.5221, 0.2319], ["O", 0.3873, 0.3839, 0.3842], ["O", 0.817, 0.253, 0.6836], ["O", 0.9041, 0.0375, 0.8382], ["Al", 0.7924, 0.8886, 0.5207], ["O", 0.7698, 0.8671, 0.8195], ["Al", 0.4824, 0.2601, 0.3484], ["Al", 0.5075, 0.4024, 0.1373], ["Mg", 0.0991, 0.6796, 0.8699], ["Mg", 0.71, 0.2368, 0.2847], ["O", 0.7676, 0.9044, 0.092], ["Al", 0.2953, 0.4241, 0.2563], ["Mg", 0.7524, 0.9913, 0.9427], ["Al", 0.0565, 0.1167, 0.4482], ["Al", 0.116, 0.9192, 0.2802], ["Mg", 0.301, 0.0553, 0.0303], ["Al", 0.6656, 0.637, 0.6182], ["Mg", 0.8575, 0.087, 0.6657], ["O", 0.8398, 0.2979, 0.1735], ["Al", 0.9245, 0.0877, 0.2066], ["Al", 0.9688, 0.3126, 0.623], ["Al", 0.6483, 0.84, 0.7348], ["Mg", 0.0408, 0.3176, 0.1823], ["O", 0.6556, 0.7157, 0.2435], ["Mg", 0.6471, 0.5507, 0.355], ["Mg", 0.2555, 0.3547, 0.5179], ["Al", 0.9089, 0.8487, 0.1018], ["O", 0.9383, 0.425, 0.7501], ["O", 0.1745, 0.993, 0.6078], ["O", 0.2798, 0.5312, 0.5655], ["Al", 0.3953, 0.9916, 0.2836], ["O", 0.8036, 0.8524, 0.3721], ["Al", 0.2732, 0.3277, 0.9984], ["O", 0.6077, 0.2177, 0.4342], ["Mg", 0.0674, 0.6132, 0.3123], ["O", 0.667, 0.1424, 0.0011], ["Al", 0.2998, 0.6962, 0.2763], ["O", 0.0334, 0.1635, 0.2956], ["O", 0.2459, 0.3905, 0.8551], ["O", 0.6902, 0.7949, 0.5895], ["Al", 0.8921, 0.5791, 0.7842], ["Al", 0.2247, 0.167, 0.3003], ["O", 0.5963, 0.6917, 0.7517], ["Al", 0.3533, 0.8042, 0.041], ["Al", 0.4064, 0.8685, 0.7952], ["O", 0.1821, 0.5951, 0.7467], ["O", 0.585, 0.6041, 0.0046], ["O", 0.4015, 0.7071, 0.1543], ["O", 0.3917, 0.9357, 0.1228], ["Al", 0.0713, 0.89, 0.5613], ["O", 0.7218, 0.0255, 0.547], ["O", 0.9944, 0.557, 0.9301], ["Al", 0.5394, 0.2273, 0.9609], ["Al", 0.7943, 0.2308, 0.038], ["O", 0.5312, 0.2396, 0.8075], ["O", 0.3758, 0.71, 0.4094], ["O", 0.3524, 0.4113, 0.1109], ["O", 0.2238, 0.0244, 0.2381], ["Al", 0.7031, 0.4802, 0.9847], ["Al", 0.7806, 0.3751, 0.7753], ["Mg", 0.2307, 0.2579, 0.7382], ["O", 0.0399, 0.5903, 0.4889], ["O", 0.0955, 0.9005, 0.7971], ["O", 0.1191, 0.311, 0.0255], ["O", 0.7551, 0.5324, 0.8474], ["Al", 0.9291, 0.8668, 0.7978], ["O", 0.1286, 0.0304, 0.0098], ["O", 0.1955, 0.3118, 0.2611], ["Al", 0.153, 0.6199, 0.5924], ["O", 0.0555, 0.9602, 0.4199], ["Al", 0.895, 0.5412, 0.5043], ["O", 0.3714, 0.3535, 0.6581], ["O", 0.4455, 0.5119, 0.798], ["Al", 0.5079, 0.375, 0.7323], ["O", 0.7856, 0.0871, 0.2678], ["O", 0.649, 0.4042, 0.6785], ["O", 0.211, 0.1683, 0.4593], ["Mg", 0.7258, 0.3311, 0.5285], ["O", 0.3144, 0.1145, 0.7006], ["Al", 0.551, 0.6524, 0.1509], ["O", 0.1154, 0.1539, 0.8152], ["O", 0.7739, 0.5164, 0.1184], ["Al", 0.1955, 0.0237, 0.7615], ["O", 0.5772, 0.3772, 0.0023], ["O", 0.3777, 0.8227, 0.6546], ["Al", 0.0183, 0.1061, 0.9271], ["O", 0.9848, 0.4799, 0.2247], ["O", 0.8252, 0.5942, 0.3716], ["O", 0.2338, 0.5575, 0.2859], ["O", 0.1692, 0.7689, 0.5476], ["O", 0.8145, 0.59, 0.6281], ["O", 0.4661, 0.0789, 0.5505], ["O", 0.3827, 0.1512, 0.3046], ["O", 0.9625, 0.7144, 0.7627], ["O", 0.1251, 0.3409, 0.6294], ["Al", 0.3078, 0.0607, 0.5438], ["Al", 0.3218, 0.8113, 0.5143], ["O", 0.9905, 0.946, 0.1917], ["Al", 0.5922, 0.0622, 0.4658], ["Al", 0.1254, 0.8903, 0.9513], ["O", 0.3026, 0.9577, 0.8726], ["Al", 0.8321, 0.441, 0.2457], ["O", 0.554, 0.2793, 0.2131], ["O", 0.7251, 0.3969, 0.35], ["O", 0.7903, 0.339, 0.9309], ["Mg", 0.9341, 0.5773, 0.0839], ["O", 0.1653, 0.7738, 0.2748], ["O", 0.5427, 0.9463, 0.78], ["Mg", 0.696, 0.9418, 0.2476], ["O", 0.9778, 0.832, 0.9658], ["Mg", 0.0653, 0.4077, 0.8811], ["Al", 0.2983, 0.4875, 0.7311], ["O", 0.5809, 0.5724, 0.5084], ["O", 0.5507, 0.9863, 0.3319], ["Al", 0.8028, 0.7235, 0.2905], ["O", 0.9229, 0.9041, 0.6159], ["O", 0.9192, 0.1352, 0.049]]}, "structure_after_r2scan": {"lattice_angstrom": [[11.089, 0.063, -0.344], [0.063, 11.829, -0.404], [-0.344, -0.404, 11.095]], "sites_fractional": [["Mg", 0.412, 0.5439, 0.4573], ["O", 0.9847, 0.1589, 0.5812], ["O", 0.3427, 0.9346, 0.4406], ["O", 0.3865, 0.2036, 0.9823], ["O", 0.8964, 0.7202, 0.1678], ["O", 0.8998, 0.3957, 0.4976], ["O", 0.4308, 0.7638, 0.9078], ["Al", 0.5194, 0.6408, 0.859], ["O", 0.1978, 0.7926, 0.9956], ["Mg", 0.5025, 0.1018, 0.7306], ["O", 0.5062, 0.5244, 0.2305], ["O", 0.3814, 0.3721, 0.3794], ["O", 0.8113, 0.2685, 0.6579], ["O", 0.8954, 0.1456, 0.8726], ["Al", 0.7938, 0.8863, 0.5204], ["O", 0.7853, 0.9058, 0.7992], ["Al", 0.4748, 0.2497, 0.3376], ["Al", 0.4916, 0.399, 0.1424], ["Mg", 0.1106, 0.6756, 0.8856], ["Mg", 0.7079, 0.239, 0.2608], ["O", 0.744, 0.9026, 0.0819], ["Al", 0.272, 0.404, 0.257], ["Mg", 0.7074, 0.988, 0.9415], ["Al", 0.0753, 0.0873, 0.4825], ["Al", 0.1082, 0.8986, 0.2831], ["Mg", 0.3249, 0.0558, 0.0266], ["Al", 0.6675, 0.646, 0.6157], ["Mg", 0.8567, 0.115, 0.6859], ["O", 0.8272, 0.3042, 0.1547], ["Al", 0.9321, 0.0809, 0.2195], ["Al", 0.9674, 0.314, 0.6127], ["Al", 0.6513, 0.849, 0.7284], ["Mg", 0.02, 0.3094, 0.1676], ["O", 0.641, 0.7055, 0.249], ["Mg", 0.6446, 0.5569, 0.3498], ["Mg", 0.2516, 0.3462, 0.5113], ["Al", 0.889, 0.8469, 0.0918], ["O", 0.9362, 0.4264, 0.7496], ["O", 0.1698, 0.9967, 0.6063], ["O", 0.282, 0.5227, 0.5642], ["Al", 0.3916, 0.9862, 0.2881], ["O", 0.7985, 0.8536, 0.3657], ["Al", 0.2694, 0.3112, 0.9855], ["O", 0.6109, 0.2187, 0.4242], ["Mg", 0.0653, 0.6021, 0.32], ["O", 0.6695, 0.1475, 0.9952], ["Al", 0.2914, 0.6802, 0.2704], ["O", 0.0423, 0.134, 0.3296], ["O", 0.2498, 0.389, 0.8552], ["O", 0.6908, 0.7949, 0.5833], ["Al", 0.8938, 0.5756, 0.7905], ["Al", 0.2057, 0.148, 0.3071], ["O", 0.6114, 0.7055, 0.7581], ["Al", 0.3511, 0.8077, 0.0417], ["Al", 0.4191, 0.874, 0.8051], ["O", 0.1916, 0.5939, 0.7544], ["O", 0.5768, 0.603, 0.0004], ["O", 0.3843, 0.7036, 0.1473], ["O", 0.3983, 0.9344, 0.1246], ["Al", 0.0801, 0.8759, 0.5651], ["O", 0.7341, 0.0241, 0.5553], ["O", 0.0074, 0.5584, 0.9378], ["Al", 0.545, 0.2385, 0.9603], ["Al", 0.8153, 0.2204, 0.0011], ["O", 0.5411, 0.2495, 0.8036], ["O", 0.3746, 0.7, 0.4085], ["O", 0.3314, 0.393, 0.1141], ["O", 0.22, 0.9972, 0.258], ["Al", 0.6905, 0.4768, 0.9822], ["Al", 0.7777, 0.3797, 0.7684], ["Mg", 0.2381, 0.2503, 0.727], ["O", 0.0428, 0.5958, 0.4965], ["O", 0.0823, 0.9229, 0.7988], ["O", 0.1079, 0.299, 0.0073], ["O", 0.7588, 0.5357, 0.8568], ["Al", 0.9346, 0.8501, 0.784], ["O", 0.1462, 0.0469, 0.0167], ["O", 0.175, 0.292, 0.2661], ["Al", 0.1667, 0.6227, 0.599], ["O", 0.0518, 0.9363, 0.4253], ["Al", 0.8973, 0.5429, 0.5041], ["O", 0.367, 0.3451, 0.6564], ["O", 0.4502, 0.5162, 0.7878], ["Al", 0.5096, 0.3749, 0.728], ["O", 0.7868, 0.0922, 0.2659], ["O", 0.6437, 0.4091, 0.6707], ["O", 0.2268, 0.1571, 0.4743], ["Mg", 0.7208, 0.3444, 0.5139], ["O", 0.3285, 0.1044, 0.7083], ["Al", 0.5348, 0.643, 0.1479], ["O", 0.1383, 0.1587, 0.8224], ["O", 0.7633, 0.5199, 0.1211], ["Al", 0.2011, 0.0285, 0.7675], ["O", 0.5619, 0.3851, 0.0069], ["O", 0.4168, 0.8305, 0.655], ["Al", 0.0468, 0.1522, 0.9503], ["O", 0.9814, 0.4756, 0.2198], ["O", 0.8278, 0.6019, 0.3705], ["O", 0.2316, 0.544, 0.2862], ["O", 0.1908, 0.7669, 0.5654], ["O", 0.8144, 0.5881, 0.6305], ["O", 0.4854, 0.0877, 0.5583], ["O", 0.3711, 0.1417, 0.294], ["O", 0.9676, 0.7044, 0.7739], ["O", 0.1265, 0.3443, 0.6296], ["Al", 0.3271, 0.0562, 0.5501], ["Al", 0.3404, 0.8079, 0.5158], ["O", 0.9829, 0.9381, 0.1876], ["Al", 0.6063, 0.0742, 0.4674], ["Al", 0.1093, 0.9111, 0.9593], ["O", 0.31, 0.9593, 0.8702], ["Al", 0.8246, 0.4388, 0.2367], ["O", 0.5385, 0.274, 0.202], ["O", 0.7169, 0.403, 0.3388], ["O", 0.771, 0.3432, 0.9216], ["Mg", 0.9222, 0.5727, 0.0816], ["O", 0.1526, 0.7544, 0.2742], ["O", 0.5591, 0.953, 0.8099], ["Mg", 0.6968, 0.9507, 0.2472], ["O", 0.9627, 0.8522, 0.9585], ["Mg", 0.0707, 0.413, 0.8723], ["Al", 0.2961, 0.4777, 0.7294], ["O", 0.5786, 0.5739, 0.505], ["O", 0.5533, 0.9917, 0.3343], ["Al", 0.7942, 0.7217, 0.2849], ["O", 0.9315, 0.8724, 0.6136], ["O", 0.9542, 0.1536, 0.0873]]}, "run_times": ["r²SCAN and HSE06 on the channel in our DFT code, 2 runs (3 to 12 atoms): 24 to 45 s each on 16 vCPUs (AMD EPYC, Intel Xeon).", "melt and quench of the film with PET-MAD, 16 runs (160 atoms): 1,743 to 3,403 s each on 4 vCPUs (AMD EPYC, Intel Xeon).", "relaxation of the sheet on the film with PET-MAD and D3, 16 runs (196 atoms): 512 to 1,258 s each on 4 vCPUs (AMD EPYC).", "r²SCAN+rVV10 relaxation of the stack in our DFT code, 16 runs (196 atoms): 67 to 188 s each on 16 vCPUs (AMD EPYC, Intel Xeon).", "melt, quench and vibrations of the glass with PET-MAD, on its energy's gradient, 6 runs (127 atoms): 3,859 to 5,765 s each on 4 vCPUs (AMD EPYC).", "r²SCAN relaxation of the glass in our DFT code, 6 runs (127 atoms): 131 to 364 s each on 16 vCPUs (AMD EPYC, Intel Xeon).", "levels of the glass in our DFT code, once with HSE06 and twice with dielectric-dependent PBE0, 6 runs (127 atoms): 166 to 451 s each on 16 vCPUs (AMD EPYC, Intel Xeon)."]}